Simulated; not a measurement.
{"formula": "RuAsP", "space_group": "Pmn2_1", "property": "effective masses", "method": {"name": "r²SCAN without spin–orbit coupling or phonons, as the bare bands' conductivity masses, averaged over each edge's carriers at 300 K", "program": "The DFT code and BoltzTraP2 26.3.1", "known_error": "We have no test on the edges of a gap that may lie between d levels, whose masses depend strongly on the functional."}, "notes": ["A carrier's mass is the harmonic mean over directions.", "The distance to the next band is the least at one k-point, among the states within 0.1 eV of the edge.", "Coordinates of k are in the reciprocal axes of the conventional cell."], "values": {"electron_mass_mₑ": 0.75, "electron_masses_by_direction_mₑ": {"along b": 0.47, "along a": 0.74, "along c": 1.9}, "electron_density_of_states_mass_mₑ": 1.4, "effective_density_of_conduction_states_at_300_K_per_cm3": 4.1e+19, "conduction_bottom_at": "near k = (0.24, 0, 0)", "distance_to_the_next_conduction_band_eV": 0.27, "hole_mass_mₑ": 0.38, "hole_masses_by_direction_mₑ": {"along c": 0.34, "along a": 0.36, "along b": 0.44}, "hole_density_of_states_mass_mₑ": 1.0, "effective_density_of_valence_states_at_300_K_per_cm3": 2.5e+19, "valence_top_at": "near k = (0.15, 0.5, 0.47)", "distance_to_the_next_valence_band_eV": 0.0}, "structure": {"cell": {"a": 2.947, "b": 5.284, "c": 6.049}, "sites": [["Ru", "2a", 0, 0.2332, 0], ["As", "2a", 0, 0.4119, 0.3769], ["P", "2a", 0, 0.0772, 0.6367]], "relaxed_in": "r²SCAN", "starting_structure": "a calculated one from the Open Quantum Materials Database"}, "ground_state": {"method": "r²SCAN", "program": "dft", "energy_above_hull_meV_per_atom": 6, "magnetic_order": "none"}, "notes_on_the_results": {"notes": ["The remaining notes are on the crystal's structure and ground state.", "At its size, the gap in r²SCAN is typically 20 to 40% too narrow, by our tests, and can be under half the real one."]}, "run_times": {"this_property": ["r²SCAN single point with band energies, 6 runs (6 atoms, 270 k-points): from 10 s (bands at 2 k-points) to 25 s (bands at 274 k-points) on 4 vCPUs (AMD EPYC), summing to 1.9 min.", "BoltzTraP2, band interpolation and Boltzmann transport (6 atoms, 4 bands, 573 irreducible k-points): 7 s on 4 vCPUs (AMD EPYC).", "Together these used 8.1 vCPU-minutes."]}}